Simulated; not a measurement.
{"formula": "Nb3Ir2In3", "space_group": "P-62m", "property": "optical response and colour of a metal", "method": {"name": "r²SCAN", "program": "dft", "known_error": "In our tests on 21 metals, its reflectance near 633 nm missed the measured one by 4 percentage points in the median, but by 19 to 28 in copper, TiN and AuAl₂, and in an earlier test by 38 in VN."}, "notes": ["The spectrum is that of independent particles, without local fields or spin–orbit coupling. The free electrons' damping isn't calculated, but taken as 0.1 eV. The transitions between bands are smeared by 0.1 eV, and their lifetimes, which would smooth peaks and dips, are left out.", "A reflectance is a flat surface's at normal incidence, and the colour is that of its mirror reflection in daylight. They and ε are means over polarisations. The film is free-standing and has that mean ε, and the sunlight is AM1.5G. The sphere is far smaller than the wavelength, and a value for a range is a mean over photon energy.", "The lowest plasmon is taken as the first energy at which ε₁ rises through zero with an ε₂ under 2, or under 5 if that zero is sharp. The strongest peak of energy loss can lie far higher. Over 8 eV ε₁ often grazes zero, so the plasmon can be many eV wide, and another zero could have counted. Its energy hasn't been tested against measurement."], "values": {"unscreened_plasma_energy_of_free_electrons_eV": 3.19, "least_unscreened_plasma_energy_over_polarisations_eV": 2.82, "polarisation_of_plasmon_and_onset": "along c", "lowest_plasmon_eV": 14.14, "interband_onset_eV": null, "reflectance_percent": {"450 nm": 51, "550 nm": 55, "633 nm": 54, "650 nm": 55}, "permittivity_at_633_nm": {"ε1": 1.6, "ε2": 22}, "interband_ε2": {"0.5 eV": 39, "0.75 eV": 54, "1 eV": 58, "1.25 eV": 43, "1.5 eV": 36, "2 eV": 21, "3 eV": 19, "5 eV": 14}, "colour_CIELAB": {"L*": 78, "a*": -2, "b*": 2, "C*": 3}, "sunlight_absorbed_by_an_opaque_piece_percent": 41, "daylight_through_a_10_nm_film_percent": 19, "width_of_hyperbolic_range_eV": 0.0, "absorption_of_a_small_sphere_in_water_um2_per_um3": {"400 to 700 nm": 12, "700 to 1350 nm": 3.7}, "mean_interband_ε2_from_800_to_2500_nm": 48}, "structure": {"cell": {"a": 7.595, "c": 2.935}, "sites": [["Nb", "3f", 0.3976, 0, 0], ["Ir", "2d", "1/3", "2/3", 0.5], ["In", "3g", 0.7595, 0, 0.5]], "relaxed_in": "r²SCAN", "starting_structure": "a calculated one from the Alexandria database"}, "ground_state": {"method": "r²SCAN", "program": "dft", "energy_above_hull_meV_per_atom": 53, "magnetic_order": "none"}, "notes_on_the_results": {"notes": ["The free electrons' plasma energy is 3.19 eV (2.8 across c and 3.8 along c). The plasmon is given for light polarised along c, where the crystal conducts best. That polarisation's ε₁ first rises through zero at 0.61 eV, but with an ε₂ of 34 that is too damped to count as a plasmon. The lowest zero that is sharp, or has little loss, is the plasmon at 14.14 eV.", "Up to 8 eV, the mean ε₂ of the transitions between bands has a local peak of 60 at 0.9 eV. For light polarised along c, the ε₂ of the transitions between bands is already over 1 at 0.3 eV, the lowest energy that is looked at, so no onset is given. A clear window, in which it stays under 1 just above the plasmon, is looked for only where the plasmon lies under 5 eV.", "The absorption of a small sphere of it in water has no strong, clear peak between 0.5 and 5 eV, but rises to 39 μm² per μm³ by 5 eV. The sphere's plasmon needs ε₁ near −3.5 and a small ε₂.", "From 2.70 eV to 3.31 eV, ε₁ is negative for one polarisation and positive for another, and that is the widest of several such stretches. But to count as hyperbolic it has to be larger in size than ε₂ in both, and no such range is 0.05 eV wide. Within that stretch it comes nearest at 3.01 eV, where ε is 3.1 + 19i across c and −3.4 + 21i along c."]}, "run_times": {"this_property": ["r²SCAN single point with independent-particle optics (8 atoms, 540 k-points, 127 bands, k·p interpolation between the k-points): 2.0 min on 4 vCPUs (Intel Xeon)."]}}